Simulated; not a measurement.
{"material": "amorphous In₃₁Sn₂₇Zn₂₅W₁₇ oxide", "family": "amorphous oxide semiconductors", "design": {"base": "In", "second": "Zn", "second_percent": 25, "third": "Sn", "third_percent": 27, "fourth": "W", "fourth_percent": 17}, "nominal_atomic_percent": {"In": 11.21, "O": 63.83, "Sn": 9.76, "W": 6.15, "Zn": 9.04}, "method": "One cell of this glass, which learned potentials quenched from the melt and DFT then relaxed. One cell's values scatter about the glass's. Springs kept the hot anions from pairing. So fast a quench leaves more disorder than a real glass has, and the composition may really crystallise or unmix. VASP then calculated the cells in r²SCAN+rVV10 at one k-point, without spin. A cell counts as relaxed if no force is over 0.15 eV/Å. A learned potential proposes how the ions follow a strain or a field, and directions in which it slides are pinned. That can leave one cell's modulus a fifth too high. The moduli are Voigt's averages, an upper bound. Neighbours are counted within 1.32 times the cation's usual distance to its three nearest anions, and their means are over the cations. The mean bond length averages each kind of bond's median. The formation energy is from the elements' crystals and molecules, whose runs had their own cutoff and k-meshes, with no correction. The electrons' responses are plain r²SCAN's. ε∞ is from our DFT code, by perturbation theory on a 3×3×3 mesh, with the cells as VASP had relaxed them. The ions' part of κ is VASP's, with Born charges from a finite field at one k-point. The spectrum is VASP's, of independent electrons on a 3×3×3 mesh, with the empty bands raised by HSE06's shift. Tauc's line is fitted where α is 30,000 to 200,000 per cm, and no gap is given where it ends well below the cells' lowest transitions. The index is at 633 nm, from our DFT code's ε∞, with that spectrum's dispersion.", "check_against_measurements": {"summary": "Against measurements on dense films and bulk glasses of oxides and oxynitrides, this method's mean error, and its root-mean-square error in a change, were: density 1% low and 5% (45 cases); Young's modulus 18% low and 21% (29 cases); index 1% high and 3% (34 cases); dielectric constant κ 3% low and 37% (76 cases); Tauc gap 13% low and 23% (31 cases, and 1 with no value). Over amorphous materials of all sorts, they were 1% high and 2% for 50 bond lengths, and 1% high and 13% for 53 coordination numbers. No formation energy or thermal conductivity was compared. Those cases had ε∞ from VASP's finite field at one k-point, so the index and κ with our DFT code's ε∞ haven't been compared with measurements.", "properties": {"density": {"bar": "met", "least_change_taken_as_resolved": "12%"}, "Young's modulus": {"bar": "missed, with an error in a change of 21% (23% among films), against a bar of 11% and 64% for predicting no change", "least_change_taken_as_resolved": "26%"}, "refractive index": {"bar": "missed, with an error in a change of 4.1% among films, against a bar of 3.5% and 19% for predicting no change", "least_change_taken_as_resolved": "7%"}, "dielectric constant κ": {"bar": "missed, with an error in a change of 37% (45% among films), against a bar of 15% and 90% for predicting no change", "least_change_taken_as_resolved": "57%"}, "mean bond length": {"bar": "missed, with an error in a change of 2.7% among films, against a bar of 2% and 22% for predicting no change", "least_change_taken_as_resolved": "4%"}, "mean coordination number": {"bar": "missed, with an error in a change of 13% (15% among films), against a bar of 10% and 69% for predicting no change", "least_change_taken_as_resolved": "17%"}}}, "atoms_in_the_cell": {"In": 10, "O": 62, "Sn": 10, "W": 6, "Zn": 9}, "density_g_per_cm3": 6.631, "mean_coordination": 5.314, "mean_bond_length_angstrom": 2.049, "formation_energy_ev_per_atom": -1.838, "static_dielectric_constant": 15.392, "refractive_index": 2.108, "tauc_gap_ev": 3.204, "electronic_dielectric_constant": 4.238, "hse06_gap_between_levels_at_gamma_ev": 2.962, "failures": ["It gave no elastic constants. They came out unstable, which this method's noise can cause."], "structure_from_the_learned_potential": {"cubic_cell_side_angstrom": 10.81, "positions_angstrom": {"In": [[9.492, 3.925, 1.914], [5.018, 9.999, 0.785], [8.685, 6.983, 8.575], [0.85, 6.252, 7.138], [7.667, 0.204, 8.792], [0.708, 3.978, 9.608], [1.809, 9.875, 2.697], [5.184, 6.786, 10.075], [10.639, 1.881, 6.449], [6.755, 7.267, 4.425]], "O": [[6.267, 10.681, 7.269], [5.114, 0.482, 2.724], [1.179, 5.913, 0.19], [4.707, 7.131, 4.061], [4.161, 6.021, 0.866], [9.872, 5.548, 6.204], [10.696, 9.603, 3.628], [10.619, 1.552, 4.253], [3.239, 10.77, 10.773], [9.775, 5.241, 9.215], [8.168, 7.687, 2.957], [4.491, 0.9, 5.302], [8.937, 10.427, 1.668], [7.121, 2.325, 8.592], [3.385, 4.967, 2.906], [8.686, 2.907, 5.929], [6.28, 9.193, 5.007], [6.572, 0.314, 10.724], [7.993, 3.261, 0.162], [7.551, 8.738, 8.136], [5.127, 5.062, 8.976], [7.669, 5.015, 7.581], [1.027, 10.101, 9.359], [2.465, 0.591, 3.96], [4.525, 1.609, 9.108], [6.471, 5.517, 2.104], [5.005, 3.509, 0.552], [8.642, 7.886, 5.548], [9.36, 5.899, 1.151], [3.303, 10.34, 7.871], [3.17, 3.061, 4.718], [9.112, 10.804, 7.207], [8.757, 1.976, 2.493], [3.159, 9.149, 5.103], [2.437, 7.59, 7.429], [0.655, 3.855, 2.729], [0.353, 6.874, 2.845], [0.563, 0.474, 1.656], [2.373, 1.751, 7.339], [3.061, 2.195, 2.084], [10.215, 2.744, 8.292], [9.566, 8.163, 0.18], [1.976, 2.23, 9.925], [8.884, 4.717, 3.799], [4.942, 3.272, 7.073], [7.28, 6.582, 10.115], [10.484, 7.787, 7.972], [6.763, 5.297, 5.28], [5.327, 7.28, 6.864], [3.686, 9.17, 2.299], [10.646, 3.088, 0.407], [5.93, 8.137, 1.155], [1.96, 4.764, 8.195], [1.021, 3.712, 5.864], [8.394, 10.794, 4.508], [9.285, 0.553, 10.075], [0.732, 10.763, 6.309], [1.048, 8.661, 1.003], [5.33, 3.166, 3.203], [1.707, 6.34, 5.089], [3.838, 5.286, 6.116], [4.46, 8.631, 9.592]], "Sn": [[2.899, 3.6, 6.78], [2.671, 0.101, 5.98], [7.826, 9.618, 6.18], [1.783, 4.549, 4.123], [5.641, 5.23, 7.06], [10.558, 10.083, 0.179], [8.083, 1.312, 0.745], [7.705, 7.166, 1.145], [3.506, 7.255, 5.729], [8.565, 3.648, 8.982]], "W": [[8.537, 4.617, 5.533], [4.037, 1.791, 3.509], [9.67, 0.358, 3.364], [2.936, 0.884, 9.258], [4.928, 4.575, 1.95], [0.12, 6.975, 1.081]], "Zn": [[5.552, 3.228, 9.502], [1.243, 2.355, 1.476], [4.766, 9.737, 4.03], [2.554, 8.766, 8.903], [10.742, 9.664, 7.671], [5.558, 1.544, 6.851], [9.828, 7.851, 4.015], [5.485, 8.934, 7.925], [4.204, 7.349, 2.236]]}}, "structure_relaxed_by_dft": {"cubic_cell_side_angstrom": 10.792, "positions_angstrom": {"In": [[9.475, 3.929, 1.891], [4.97, 9.905, 0.774], [8.641, 6.951, 8.492], [0.818, 6.225, 7.175], [7.637, 0.168, 8.771], [0.731, 3.954, 9.587], [1.809, 9.886, 2.674], [5.229, 6.786, 10.128], [10.588, 1.877, 6.407], [6.737, 7.234, 4.288]], "O": [[6.238, 10.657, 7.227], [5.035, 0.398, 2.708], [1.241, 5.907, 0.17], [4.656, 7.216, 4.082], [4.171, 5.939, 0.871], [9.841, 5.533, 6.193], [10.685, 9.585, 3.6], [10.59, 1.573, 4.222], [3.213, 10.77, 0.003], [9.803, 5.235, 9.136], [8.237, 7.649, 2.926], [4.485, 0.944, 5.303], [8.909, 10.418, 1.654], [7.121, 2.305, 8.551], [3.403, 5.052, 2.961], [8.634, 2.914, 5.905], [6.283, 9.158, 4.922], [6.542, 0.271, 10.703], [8.001, 3.269, 0.136], [7.498, 8.71, 8.127], [5.12, 5.082, 8.983], [7.642, 5.007, 7.557], [1.035, 10.148, 9.321], [2.453, 0.599, 3.957], [4.558, 1.573, 9.102], [6.48, 5.491, 2.161], [5.147, 3.47, 0.576], [8.615, 7.842, 5.53], [9.402, 5.915, 1.115], [3.336, 10.299, 7.869], [3.143, 3.06, 4.713], [9.076, 10.766, 7.175], [8.722, 1.98, 2.48], [3.12, 9.138, 5.113], [2.396, 7.577, 7.47], [0.655, 3.896, 2.72], [0.455, 6.879, 2.818], [0.553, 0.492, 1.652], [2.397, 1.736, 7.354], [3.073, 2.23, 2.099], [10.221, 2.715, 8.272], [9.565, 8.187, 0.168], [2.033, 2.266, 9.925], [8.843, 4.724, 3.768], [4.933, 3.296, 7.084], [7.321, 6.519, 10.092], [10.45, 7.788, 7.977], [6.715, 5.326, 5.272], [5.264, 7.309, 6.911], [3.596, 8.996, 2.237], [10.645, 3.072, 0.403], [6.01, 8.131, 1.11], [1.988, 4.751, 8.188], [1.006, 3.706, 5.87], [8.377, 10.765, 4.499], [9.247, 0.577, 10.05], [0.736, 10.76, 6.29], [1.062, 8.666, 0.923], [5.338, 3.15, 3.26], [1.667, 6.354, 5.115], [3.82, 5.289, 6.094], [4.422, 8.612, 9.651]], "Sn": [[2.893, 3.587, 6.764], [2.682, 0.107, 5.983], [7.774, 9.57, 6.154], [1.779, 4.558, 4.135], [5.608, 5.267, 7.064], [10.548, 10.113, 0.152], [8.025, 1.317, 0.731], [7.806, 7.278, 1.066], [3.468, 7.263, 5.776], [8.571, 3.635, 8.945]], "W": [[8.488, 4.631, 5.508], [4.048, 1.77, 3.529], [9.639, 0.357, 3.342], [2.944, 0.885, 9.252], [4.974, 4.538, 1.97], [0.177, 6.973, 1.056]], "Zn": [[5.543, 3.233, 9.466], [1.256, 2.372, 1.508], [4.718, 9.538, 3.937], [2.526, 8.755, 8.947], [10.712, 9.65, 7.629], [5.589, 1.577, 6.865], [9.865, 7.817, 4.038], [5.381, 8.982, 7.945], [3.788, 7.1, 2.36]]}}, "run_times": ["r²SCAN response to a field in our DFT code, 4 runs (97 to 102 atoms): 29 to 33 s each on one H100."]}